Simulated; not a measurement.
{"formula": "SrV2(P2O7)2", "space_group": "P-1", "property": "vacancy", "of": {"defect": "V vacancy", "charge": 0}, "method": {"name": "r²SCAN+U (U = 1 eV on V) supercell, relaxed in a fixed cell", "program": "dft", "known_error": ""}, "notes": ["Only the neutral defect was calculated, though in a crystal with a gap a charged one may cost less.", "An element's sites are numbered in the order in which the structure lists them.", "The remaining notes are on the crystal's structure and ground state.", "In our tests on oxides, the gap in r²SCAN with a U missed measured ones by 0.5 eV on average, and was about as often too wide as too narrow.", "r²SCAN+U can choose the wrong magnetic order, or give one to a crystal that really has none."], "caution": "The crystal's structure or ground state is in some doubt; see the notes after the results.", "structure": {"cell": {"a": 4.815, "b": 7.141, "c": 7.882, "alpha": 89.67, "beta": 87.43, "gamma": 73.3}, "sites": [["Sr", "1a", 0, 0, 0], ["V", "1b", 0, 0, 0.5], ["V", "1e", 0.5, 0.5, 0], ["P", "2i", 0.0283, 0.384, 0.2472], ["P", "2i", 0.382, 0.2266, 0.7039], ["O", "2i", 0.085, 0.2012, 0.3507], ["O", "2i", 0.1202, 0.6482, 0.9152], ["O", "2i", 0.1773, 0.0977, 0.7096], ["O", "2i", 0.1976, 0.4432, 0.6507], ["O", "2i", 0.301, 0.4426, 0.2073], ["O", "2i", 0.3824, 0.8276, 0.4332], ["O", "2i", 0.4884, 0.237, 0.8841]], "relaxed_in": "r²SCAN+U (U = 1 eV on V)", "starting_structure": "a calculated one from the Materials Project"}, "values": {"formation_energy_with_its_atom_put_in_its_element_eV": null, "element_as": null, "change_of_net_moment_muB": null}, "ground_state": {"method": "r²SCAN+U", "program": "dft", "energy_above_hull_meV_per_atom": 0, "magnetic_order": "ferromagnetic", "kind_of_order_is_decided_in_this_method": false}, "notes_on_the_results": {"notes": ["Its energy isn't settled. It changes how the orbitals are filled over 5.0 Å away, so the supercell has left the crystal's state. In a supercell of 84 atoms that repeats every 10.2 Å, the calculation gave 7.70 eV for the vacancy on V2, against V's fitted energy. The cell's net moment changed by −5.00 μB. A lone vacancy's energy in this crystal may be very different, so nothing here counts as a value. A learned potential (PET-OMat) gave DFT its first guess. Five further starting structures for DFT, on one of the sites, had a new bond or two between the vacancy's anions, or one anion moved into the empty site. One of the first kind gave the lowest form, though those anions moved apart again. Such a starting structure might lower another site too.", "The remaining notes are on the crystal's structure and ground state.", "The magnetic order is undecided, since the lowest states are too close to rank with confidence.", "The gap depends on the order: in r²SCAN+U and on the same k-points, another state, with opposed spins and no net moment, has a gap that is 0.07 eV wider."]}, "run_times": {"this_property": ["The learned potential PET-OMat, relaxations of a supercell with a vacancy (83 atoms, 2 defect positions): 75 s on 16 vCPUs (Intel Xeon).", "r²SCAN+U relaxation in a fixed cell, 19 runs (8 k-points, spin-polarised): from 1.9 min (83 atoms, 9 steps) to 8.0 min (83 atoms, 26 steps) on 16 vCPUs (AMD EPYC), summing to 93 min.", "r²SCAN+U single point, 4 runs (spin-polarised): from 9 s (21 atoms, 32 k-points) to 69 s (83 atoms, 18 k-points) on 16 vCPUs (AMD EPYC), summing to 2.6 min.", "Together these used 26 vCPU-hours.", "Its runs, timed or not, include those on the perfect crystal, but not any shared ones behind its element's energy."]}}